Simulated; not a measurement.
{"formula": "LiInP2O7", "space_group": "P2_1", "property": "Pockels effect", "method": {"name": "r²SCAN perturbation theory for χ⁽²⁾, the Raman tensors, the Born charges and the vibrations at Γ, in a clamped cell at 0 K and at low optical frequency", "program": "The DFT code, with our own scripts for combining those by Veithen, Gonze and Ghosez's formula", "known_error": "In our tests on ten bulk crystals with gaps over 1.5 eV in r²SCAN, a main entry was typically 16% from the measured one and 0.6 to 1.3 times it, but three or four times off against films of AlN and GaN, and other entries were rougher."}, "notes": ["r is in Voigt's notation, with x along a, y along b and z normal to both. Symmetry gives the entries that aren't listed, and all change sign in the inverted crystal.", "Each largest value is over all polarisations of the light and directions of the field. The field's sense, which isn't given, is the one that makes r positive, and its parts' signs follow that.", "A field E changes the refractive index n by −n³rE/2.", "The electrons' and the ions' parts are given for the six largest entries only.", "The remaining notes are on the crystal's structure and ground state.", "The gap in r²SCAN is typically 20 to 30% too narrow, by our tests."], "values": {"largest_r_pm_per_V": 0.54, "largest_n3r_pm_per_V": 2.27, "largest_n3r_over_the_permittivity_along_the_field_pm_per_V": 0.36, "of_the_largest_r": {"light_polarised": "at θ = 60° from z and φ = 123° from x", "field": "at θ = 28° from z and φ = 107° from x", "electrons_part_pm_per_V": 0.1, "ions_part_pm_per_V": 0.44, "clamped_permittivity_along_the_field": 6.37}, "of_the_largest_n3r_over_the_permittivity": {"light_polarised": "at θ = 61° from z and φ = 123° from x", "field": "at θ = 37° from z and φ = 96° from x", "refractive_index": 1.613, "r_pm_per_V": 0.53, "electrons_part_pm_per_V": 0.11, "ions_part_pm_per_V": 0.42, "clamped_permittivity_along_the_field": 6.18}, "r_pm_per_V": {"r43": 0.35, "r63": -0.32, "r22": 0.29, "r61": 0.12, "r32": 0.11, "r12": 0.1, "r52": -0.09, "r41": 0.01}, "electrons_parts_pm_per_V": {"r43": -0.02, "r63": -0.1, "r22": 0.13, "r61": -0.02, "r32": -0.02, "r12": -0.02}, "ions_parts_pm_per_V": {"r43": 0.37, "r63": -0.22, "r22": 0.16, "r61": 0.14, "r32": 0.13, "r12": 0.12}, "refractive_indices_for_light_polarised": {"at θ = 16° from z and φ = 0° from x": 1.602, "along b": 1.611, "at θ = 74° from z and φ = 180° from x": 1.619}}, "structure": {"cell": {"a": 4.915, "b": 8.461, "c": 7.098, "beta": 109.65}, "sites": [["Li", "2a", 0.1883, 0, 0.1676], ["In", "2a", 0.2165, 0.3579, 0.2326], ["P", "2a", 0.2012, 0.0706, 0.5776], ["P", "2a", 0.4039, 0.6771, 0.0314], ["O", "2a", 0.0682, 0.5444, 0.3697], ["O", "2a", 0.1377, 0.1524, 0.3766], ["O", "2a", 0.2101, 0.8226, 0.9934], ["O", "2a", 0.2336, 0.5234, 0.0047], ["O", "2a", 0.3658, 0.9183, 0.5802], ["O", "2a", 0.3915, 0.1751, 0.0885], ["O", "2a", 0.4051, 0.1939, 0.7365]], "relaxed_in": "r²SCAN", "starting_structure": "a calculated one from the Materials Project"}, "ground_state": {"method": "r²SCAN", "program": "dft", "energy_above_hull_meV_per_atom": 0, "magnetic_order": "none"}, "notes_on_the_results": {"notes": ["The electrons' response keeps r²SCAN's own gap, which is about 5.0 eV on its k-mesh, though a mesh can miss the band edges. The cell is clamped, as above its acoustic resonances, so the part that a piezoelectric strain adds is left out.", "The product n³r is largest for about the same light and field as r."]}, "run_times": {"this_property": ["r²SCAN DFPT Raman tensors and χ⁽²⁾ with their ground state (22 atoms, 24 k-points, 45-point k-mesh for the density and further k-points of its own for the field's response): 1.8 min on 16 vCPUs (Intel Xeon).", "r²SCAN DFPT Γ-point phonons, permittivity and Born charges with their ground state (22 atoms, 40 k-points, further k-points of its own for the field's response): 58 s on 16 vCPUs (AMD EPYC).", "Together these used 44 vCPU-minutes."]}}